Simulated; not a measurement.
{"formula": "Ba2CaAu3Sn4", "space_group": "P-4m2", "property": "Mössbauer parameters", "of": {"nucleus": "197Au"}, "method": {"name": "r²SCAN", "program": "dft", "known_error": "Those of linear gold(I) were 11 to 38% too small, and those of square-planar gold(III) up to 1.9 mm/s off, most of all where the measured one is near zero."}, "notes": ["Spin–orbit coupling is left out, which can move the gradients at and beside Au and Sn. In our tests it moved some heavy elements' by next to nothing, and Bi's in Bi₂Se₃ by over half.", "The line was fitted to shifts from −1.47 to +2.45 mm/s, so one outside that range may be further off."], "values": {"sites": {"Au1": {"isomer_shift_mm_per_s": null, "quadrupole_splitting_mm_per_s": -0.63, "Vzz_1e21_V_per_m2": -5.92, "asymmetry": 0, "Vzz_axis": "along c"}, "Au2": {"isomer_shift_mm_per_s": null, "quadrupole_splitting_mm_per_s": -0.76, "Vzz_1e21_V_per_m2": -7.18, "asymmetry": 0.09, "Vzz_axis": "along c (towards a neighbouring Sn)"}}}, "structure": {"cell": {"a": 4.789, "c": 12.293}, "sites": [["Ba", "2g", 0, 0.5, 0.264], ["Ca", "1a", 0, 0, 0], ["Au", "1b", 0.5, 0.5, 0], ["Au", "2g", 0, 0.5, 0.6236], ["Sn", "1c", 0.5, 0.5, 0.5], ["Sn", "1d", 0, 0, 0.5], ["Sn", "2g", 0, 0.5, 0.8464]], "relaxed_in": "r²SCAN", "starting_structure": "a calculated one from the Alexandria database"}, "ground_state": {"method": "r²SCAN", "program": "dft", "energy_above_hull_meV_per_atom": 107, "magnetic_order": "none"}, "notes_on_the_results": {"notes": ["The parameters are for atoms at rest. Velocities are for the γ ray of 77.3 keV. The splitting has the sign of eQVzz, for the ground level's tabulated quadrupole moment Q of +547 mb (Stone, IAEA, INDC(NDS)-0833, 2021). A site's number counts its element's sites in the structure's order.", "At Au1 the isomer shift comes out as +2.34 mm/s.", "At Au2 the isomer shift comes out as +3.42 mm/s.", "By Löwdin's projections in the DFT code, Au1's d orbitals hold 9.68 electrons, and dxy + dx²−y² − (dxz + dyz)/2 − dz² is +0.01, with z along the axis of Vzz; Au2's d orbitals hold 9.61 electrons, and dxy + dx²−y² − (dxz + dyz)/2 − dz² is 0.00, with z along the axis of Vzz. These counts move charge from anions to cations, so they compare only between sites with like neighbours, and to about 0.03 electron. A positive imbalance makes Vzz more positive, but uneven p orbitals, which aren't counted, often outweigh it.", "The isomer shift is against a source in Pt, from the density at the nucleus by a straight line that is fitted to the measured shifts of 12 sites. It misses those by nearly a fifth of their range, so the shift isn't given as a value."]}, "run_times": {"this_property": ["r²SCAN single point with electric field gradients (10 atoms, 1,440 k-points): 3.1 min on 4 vCPUs (Intel Xeon).", "r²SCAN single point with electric field gradients on a coarser k-mesh as a check (10 atoms, 726 k-points): 43 s on 4 vCPUs (Intel Xeon).", "r²SCAN single point (10 atoms, 324 k-points): 93 s on 4 vCPUs (Intel Xeon).", "Together these used 22 vCPU-minutes."]}}